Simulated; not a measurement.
{"formula": "CaMgCl4", "space_group": "P2/m", "property": "refractive index and optical absorption", "method": {"name": "r²SCAN+rVV10 by independent particles, moved to HSE06's gap, without excitons, local fields, phonons or spin–orbit coupling", "program": "dft", "known_error": "In our tests on 54 crystals with direct gaps over 1.2 eV, it missed the refractive index measured below the gap by 3% on average, while Abbe numbers were about a quarter too high, and absorption near the edge was often only half the measured."}, "notes": ["Local fields would lower the index and the absorption most for light polarised perpendicular to its layers. In our tests on four layered semiconductors, that index less the one within the layers was 0.2 to 0.6 too high, so a large birefringence may be half the real one, and a small one many times too small or of the wrong sign.", "The onsets rest on HSE06's gap, which is too narrow in such halides, and leave out excitons, which lower a real edge and so take back part of that error. In our tests on five, that gap lay from 1.5 eV under the measured edge of absorption to 0.3 above it.", "The remaining notes are on the crystal's structure and ground state.", "The gap of a halide in r²SCAN+rVV10 is typically 25 to 35% too narrow, by our tests."], "values": {"refractive_index_at_long_wavelengths": 1.69, "electronic_permittivity": 2.85, "refractive_index_at_589_nm": 1.71, "refractive_index_at_589_nm_by_polarisation": {"nearly perpendicular to the bc plane": 1.68, "along b": 1.72, "at 4° from c": 1.73}, "birefringence_at_long_wavelengths": 0.038, "birefringence_at_589_nm": 0.041, "abbe_number": 49, "onset_of_direct_absorption_at_1_per_μm_eV": 6.66, "onset_above_band_gap_eV": 0.3, "onset_of_direct_absorption_at_10_per_μm_eV": 7.36, "direct_absorption_at_589_nm_per_μm": 0, "efficiency_of_an_ideal_solar_cell_0.5_μm_thick_by_direct_absorption_percent": 0.0}, "structure": {"cell": {"a": 5.815, "b": 3.821, "c": 6.702, "beta": 89.28}, "sites": [["Ca", "1a", 0, 0, 0], ["Mg", "1f", 0, 0.5, 0.5], ["Cl", "2m", 0.2338, 0, 0.646], ["Cl", "2n", 0.2446, 0.5, 0.1883]], "relaxed_in": "r²SCAN+rVV10", "starting_structure": "a calculated one from the Alexandria database"}, "ground_state": {"method": "r²SCAN+rVV10", "program": "dft", "energy_above_hull_meV_per_atom": 40, "magnetic_order": "none"}, "notes_on_the_results": {"notes": ["Every transition is moved up by 0.79 eV, which makes the least direct gap 6.37 eV, as in HSE06. That is also its band gap.", "The transition across r²SCAN+rVV10's least direct gap, at Γ, is allowed: its Kane energy 2|p|²/m is 1.09 eV, as a mean over polarisations.", "Some polarisation reaches 1 per μm at 6.40 eV, and at 7.16 eV all of them do, a spread of 0.76 eV. The first polarisation lies at 12° from a and the last along b, 90° apart.", "Up to 13 eV, the mean ε₂, smoothed by 0.1 eV, has peaks of 5.5 at 9.8 eV and 4.1 at 12.6 eV."]}, "run_times": {"this_property": ["HSE06 single point with band energies (6 atoms, 48 k-points, bands at 4 k-points): 6 s on 16 vCPUs (Intel Xeon).", "r²SCAN+rVV10 single point with independent-particle optics (6 atoms, 120 k-points, 60-point k-mesh for the optics, 59 bands, k·p interpolation between the k-points): 27 s on 4 vCPUs (Intel Xeon).", "r²SCAN+rVV10 single point with independent-particle optics (6 atoms, 120 k-points, 1 k-point for the optics, 23 empty bands): 11 s on 4 vCPUs (Intel Xeon).", "Together these used 4.1 vCPU-minutes."]}}